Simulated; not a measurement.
{"formula": "KCuCm2Se4", "space_group": "Cmcm", "property": "relaxed structure and formation energy", "method": {"name": "r²SCAN+rVV10", "program": "dft", "known_error": "On compounds of Pa to Cm in our tests, with or without rVV10, it missed over 50 measured formation enthalpies by 0.07 to 0.08 eV per atom and 147 volumes by 2.2% on average."}, "notes": ["DFT took every step of the relaxation. No distortion of lower symmetry was looked for, except any that an order of spins or orbitals brings, so the crystal may be unstable against one.", "The values with spin–orbit coupling rest on a further run, with no atom moved and the spins started along c. All the others leave it out. With Pa to Cm we haven't tested the coupling's effect on the formation energy against measurement, and it can differ much between functionals and between programs.", "The hull is built from a list of measured and predicted phases of these elements, in the same method. Most of those were relaxed by a learned potential and then loosely by DFT, which in a few left the potential's cell as it was.", "In our tests the cohesive energies of 22 transition metals missed by 0.4 eV per atom on average, and a compound carries its elements' errors in proportion.", "In our tests the cohesive energies of Th to Cm missed by up to 1 eV per atom.", "The density takes Cm's mass number as 247.", "A label such as Se1 counts that element's sites, in the structure's order.", "Our list of phases has no other structure of this formula, so none was compared.", "Nearly all the compounds of Cm from which the hull is built are copies of like elements' compounds, so a missing competing phase is likelier than usual.", "Curium has no stable isotope, so this crystal is radioactive.", "The gap in r²SCAN+rVV10 is typically 20 to 30% too narrow, by our tests.", "r²SCAN+rVV10 can choose the wrong magnetic order, or give one to a crystal that really has none."], "values": {"formation_energy_eV_per_atom": -1.672, "energy_above_hull_meV_per_atom": 0, "cohesive_energy_eV_per_atom": 4.69, "band_gap_eV": 1.17, "gap_is_direct": false, "least_direct_gap_eV": 1.28, "density_g_per_cm3": 7.21, "volume_Å3_per_atom": 26.27, "magnetic_order": "antiferromagnetic", "kind_of_order_is_decided_in_this_method": true, "net_moment_μB_per_formula_unit": 0.0, "formation_energy_with_spin_orbit_eV_per_atom": -1.654, "band_gap_with_spin_orbit_eV": 1.08, "dimensions_of_bonding": 3, "is_polar": false, "nearest_neighbours_Å": {"Cu–Se": 2.45, "Cm–Se": 2.85, "K–Se": 3.22}, "neighbours": {"K": "8 Se (2 at 3.22, 4 at 3.33 and 2 at 3.92 Å) and 3 Cu (1 at 3.81 and 2 at 3.85 Å) [1 more Se at 4.59 Å]", "Cu": "4 Se (2 at 2.45 and 2 at 2.47 Å) [CuSe₄ tetrahedron, angles 104 to 114°]", "Cm": "6 Se at 2.85 to 2.96 Å [CmSe₆ octahedron, angles 85 to 94°]", "Se1": "4 Cm at 2.96 Å and 2 K at 3.92 Å", "Se2": "2 Cu at 2.47 Å (114° apart), 2 Cm at 2.85 Å and 2 K at 3.22 Å", "Se3": "1 Cu at 2.45 Å, 3 Cm (2 at 2.88 and 1 at 2.93 Å) and 2 K at 3.33 Å"}, "shortest_distances_of_other_pairs_Å": {"Cu–Cm": 3.41}, "lowest_mixture_of_other_formulas": [{"formula": "CuCmSe2", "space_group": "P2_1/c", "share_of_atoms": 0.5, "formation_energy_eV_per_atom": -1.368, "structure_is_by_analogy": true}, {"formula": "KCmSe2", "space_group": "R-3m", "share_of_atoms": 0.5, "formation_energy_eV_per_atom": -1.949, "structure_is_by_analogy": true}], "energy_above_that_mixture_meV_per_atom": -14}, "structure": {"cell": {"a": 4.144, "b": 14.106, "c": 14.38}, "sites": [["K", "4c", 0, 0.1101, 0.25], ["Cu", "4c", 0, 0.8401, 0.25], ["Cm", "8f", 0, 0.3653, 0.0637], ["Se", "4a", 0, 0, 0], ["Se", "4c", 0, 0.4351, 0.25], ["Se", "8f", 0, 0.2666, 0.6154]], "relaxed_in": "r²SCAN+rVV10", "before_relaxation": {"source": "a guess, made by putting other elements into another crystal's structure, with its cell estimated from like compounds, by learned potentials and a fit to DFT's volumes", "space_group": "Cmcm", "cell": {"a": 4.169, "b": 14.213, "c": 14.428}, "sites": [["K", "4c", 0, 0.1113, 0.25], ["Cu", "4c", 0, 0.8401, 0.25], ["Cm", "8f", 0, 0.3656, 0.0645], ["Se", "4a", 0, 0, 0], ["Se", "4c", 0, 0.4346, 0.25], ["Se", "8f", 0, 0.2648, 0.6139]]}}, "notes_on_the_results": {"notes": ["Through its 4 Se, Cu shares edges with 4 Cm, and corners with 2 Cu (Cu–Se–Cu 114°) and 2 Cm. Through its 6 Se, Cm shares edges with 2 Cu and 5 Cm, and corners with 1 Cu and 3 Cm (Cm–Se–Cm 140 to 180°). That count leaves out K.", "The formation energy is relative to bcc K, fcc Cu, antiferromagnetic distorted double hcp Cm and trigonal Se.", "The relaxed crystal is itself among the listed phases, one built by analogy with a form of KGd₂CuSe₄.", "The band gap is indirect, from Γ to the zone-boundary point k = (0, 1, 0). The least direct gap lies at the zone-boundary point k = (0, 1, 0). Here k is in the reciprocal axes of the conventional cell."]}, "run_times": {"relaxation_and_ground_state": ["r²SCAN+rVV10 single point, 4 runs (16 atoms, spin-polarised): from 2.2 min (40 k-points, light settings) to 4.0 min (24 k-points) on 4 vCPUs (Intel Xeon), summing to 11 min.", "r²SCAN+rVV10 single point, 13 runs (spin-polarised): from 27 s (16 atoms, 40 k-points, light settings) to 2.1 min (16 atoms, 96 k-points) on 16 vCPUs (Intel Xeon), summing to 15 min.", "r²SCAN+rVV10 relaxation (16 atoms, 48 k-points, spin-polarised, 7 steps): 4.0 min on 16 vCPUs (Intel Xeon).", "r²SCAN+rVV10 single point with band energies, 3 runs (16 atoms, spin-polarised): from 58 s (24 k-points, bands at 11 k-points) to 3.5 min (96 k-points, bands at 60 k-points) on 16 vCPUs (Intel Xeon), summing to 6.9 min.", "r²SCAN+rVV10+SOC single point with band energies (16 atoms, 24 k-points, bands at 11 k-points): 5.6 min on 16 vCPUs (Intel Xeon).", "Together these used 9.2 vCPU-hours."]}}